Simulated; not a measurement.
{"step": "NH2NH* → NH2N* + H*", "face": "Ir(100)", "about": "Part of a network of reactions for the thermal atomic layer deposition of Ir on itself. The slab was cut from the crystal at rev-vdW-DF2's lattice (a = 3.859 Å), and is 7.7 Å thick, with its lowest 60% of atoms held. In rev-vdW-DF2 its surface energy is 22% above that of the lowest face that was tried, (111). In rev-vdW-DF2's tests of this slab with Cl, CO and an adatom, a finer k-mesh than the energies' moved an energy of adsorption by up to 0.009 eV (0.5%), a wider cell (where the site was the same) by 0.02 eV (0.9%), and more held layers by 0.06 eV (3.3%), where the percentages are of those energies' mean size. This face is as it was cut. A real clean Ir(100) takes on a denser, nearly hexagonal top layer, which many adsorbates undo, and which wasn't calculated.", "method": "Plane-wave PAW DFT in our DFT code. rev-vdW-DF2 made the structures and vibrations, from starts that learned potentials proposed, and r²SCAN+rVV10, optB88-vdW and RPBE are single points on those structures. optB88-vdW is close kin to rev-vdW-DF2, so their agreement shows little, and RPBE has no dispersion, so it binds large fragments too weakly. A star marks what is adsorbed. Each fragment is alone in its cell on a clean face, where a film that grows is crowded and rough. Energies are electronic, with no zero-point energy unless they say so. The slab is Ir80, with its lowest 48 atoms held, in a cell of 1.19 nm² by 25 Å, with a dipole correction. Its k-mesh is 2×2 shifted for structures and 3×3 shifted for energies, which are extrapolated from a Gaussian smearing of 0.2 eV. Each energy had a search for lower electronic states. rev-vdW-DF2's also tested for a magnet, and the other methods have spin only where it found one. Wavenumbers are with the slab held still, so by the reduced mass the stretch of a bond to one of its atoms is too low, by up to about half where that atom is much the lighter. Reactants and products are each at their lowest found, and apart, from runs that aren't among those timed here. Atoms count as bonded within 1.22 times the sum of their covalent radii plus 0.1 Å, and hollows of different stacking aren't told apart.", "search": "The learned potential PET-MAD began 18 scans and 40 guesses with the bonds half made, and refined the lowest, which it also tried at 24 other places. Another learned potential climbed from 32 copies of the lowest tops. DFT tried 2 of the lowest paths, and a lower one may exist. Moves between sites and conformers are taken to be faster than the step. One calculator jumped between all these structures, which is the likely cause of any warning on its trajectory's energy.", "known_errors": ["Against 15 barriers of small molecules on Ru, Rh, Ir and NiAl, derived from measurements (three are those of functionals that match molecular beams, one of them RPBE), the mean absolute error was 0.41 eV (46% of the mean size) in rev-vdW-DF2, 0.50 (55%) in r²SCAN+rVV10, 0.35 (39%) in optB88-vdW and 0.16 (18%) in RPBE. On average rev-vdW-DF2 put the 7 from the gas 0.56 eV (77%) too low, the 5 splittings on the surface 0.29 eV (31%) too low and the 3 recombinations 0.28 eV (22%) too high. In rev-vdW-DF2, 29 differences between them of over 0.2 eV (0.87 on average) were 58% off, and 86% had the right sign. So rev-vdW-DF2 missed our pass mark (0.2 eV and 25%, with differences under 50% off and 85% right in sign). RPBE met it. Trends between faces are barely tested. No measured case had a halogen, a precursor or a large ligand, or was on Mo or a silicide.", "A random 162 steps were searched again on PET-MAD alone, about three times as hard and from another seed. In rev-vdW-DF2 its top was over 0.1 eV lower (about 14% of a typical barrier) in 24, and that much higher in 11. Only 10 of the lower ones were converged saddles that lead to the products, and those were at most 0.5 eV lower.", "As a test of the program alone, VASP made r²SCAN+rVV10 single points on the same structures for 1099 steps of smaller fragments without spin. Its barriers differed from our DFT code's by a mean 0.004 eV (0.6% of their mean size), and by at most 0.03."], "outcome": "The top is a saddle that was converged on DFT's forces, with a negative curvature along its mode. DFT relaxations from its two sides gave the structures before and after it. Those could stop at 0.05 eV/Å, so either may be a shelf and no true minimum.", "top_above_the_reactants_eV": {"rev-vdW-DF2": 1.11, "r²SCAN+rVV10": 1.22, "optB88-vdW": 1.14, "RPBE": 0.99, "range": "0.23 eV, 21% of their mean size (0.11 eV without RPBE)"}, "reaction_energy_eV": {"rev-vdW-DF2": -0.11, "r²SCAN+rVV10": -0.12, "optB88-vdW": -0.09, "RPBE": -0.23, "range": "0.14 eV, 102% of their mean size (0.03 eV without RPBE)", "signs": "agree"}, "rates": {"about": "By transition-state theory, at kT/h over the highest in free energy of the top and the two sides, with no tunnelling, diffusion or count of equivalent paths. Where two fragments meet, a constant is per site, and is to be multiplied by both coverages. The adsorbate's atoms vibrate harmonically on a rigid slab, with imaginary modes and those under 50 cm⁻¹ raised to that, which understates the entropy of what is loosely bound.", "°C": [200, 300, 400], "forward": {"rev-vdW-DF2_zero_point_change_to_the_top_eV": -0.27, "rev-vdW-DF2_prefactor_over_the_top_at_300_°C_per_s": "7.1e+13", "log10_rate_constant_per_s": {"rev-vdW-DF2": [4.7, 6.4, 7.7], "r²SCAN+rVV10": [3.5, 5.4, 6.8], "optB88-vdW": [4.4, 6.1, 7.4], "RPBE": [6.0, 7.5, 8.6], "range": [2.5, 2.1, 1.8], "range_without_RPBE": [1.2, 1.0, 0.9]}}, "backward": {"rev-vdW-DF2_zero_point_change_to_the_top_eV": -0.07, "rev-vdW-DF2_prefactor_over_the_top_at_300_°C_per_s": "6.4e+12", "log10_rate_constant_per_s": {"rev-vdW-DF2": [0.6, 2.7, 4.3], "r²SCAN+rVV10": [-0.8, 1.7, 3.4], "optB88-vdW": [0.4, 2.6, 4.2], "RPBE": [0.6, 2.8, 4.3], "range": [1.4, 1.1, 0.9], "range_without_RPBE": [1.4, 1.0, 0.9]}}}, "in_rev-vdW-DF2": {"apart": {"NH2NH*": "N to 2 Ir; N to 1 Ir", "H*": "H to 2 Ir", "NH2N*": "N to 2 Ir"}, "along_the_path": {"before": {"eV_against_the_top_on_the_structures_mesh": -1.12, "parting_N1–H2_Å": 1.03, "bonded": "N to 2 Ir; N to 1 Ir"}, "top": {"eV_against_the_top_on_the_structures_mesh": 0.0, "parting_N1–H2_Å": 1.38, "bonded": "N to 2 Ir"}, "after": {"eV_against_the_top_on_the_structures_mesh": -1.26, "parting_N1–H2_Å": 2.82, "bonded": "N to 2 Ir; H to 2 Ir"}}, "at_the_top": {"bonds_to_the_slab_Å": {"N1–Ir(s)": [2.04, 2.04]}, "own_bonds_Å": {"N1–N3": 1.36, "N3–H4": 1.02, "N3–H5": 1.02}, "bader_charge_e": -0.21, "bader_charges_e": {"N1": -0.53, "H2": 0.12, "N3": -0.6, "H4": 0.4, "H5": 0.4}, "work_function_eV": {"clean": 5.81, "with_it": 4.96}, "d_band_centre_of_the_bonded_atoms_when_clean_eV": -2.02, "largest_move_of_a_slab_atom_Å": 0.1, "wavenumbers_cm-1": "1416i 117 155 254 315 398 448 481 560 1089 1171 1227 1575 3355 3479", "structure_Å": "N1 0.00 0.00 1.46; H2 1.36 0.00 1.21; N3 -0.42 0.00 2.75; H4 -0.22 0.86 3.25; H5 -0.21 -0.86 3.25; Ir(s) -0.48 -1.43 0.08; Ir(s) -0.48 1.42 0.08"}}, "run_times": ["a search for a fragment's poses with the learned potential PET-MAD (85 atoms): 202 s on 16 vCPUs (Intel Xeon).", "a search for a step's saddles with the learned potential PET-MAD (85 atoms): 351 s on 16 vCPUs (Intel Xeon).", "rev-vdW-DF2 search for a saddle and its ends in our DFT code, with the learned potential PET-MAD choosing the steps (85 atoms): 923 s on 16 vCPUs (Intel Xeon).", "rev-vdW-DF2 relaxation of a slab in our DFT code (80 atoms): 58 s on 16 vCPUs (Intel Xeon).", "rev-vdW-DF2 single point on a slab in our DFT code, with a search for lower electronic states, 3 runs (80 to 85 atoms): 29 to 1,445 s each on 16 vCPUs (AMD EPYC, Intel Xeon).", "r²SCAN+rVV10 single point on a slab in our DFT code, with a search for lower electronic states, 2 runs (80 to 85 atoms): 193 to 455 s each on 16 vCPUs (AMD EPYC, Intel Xeon).", "optB88-vdW single point on a slab in our DFT code, with a search for lower electronic states, 2 runs (80 to 85 atoms): 49 to 142 s each on 16 vCPUs (AMD EPYC, Intel Xeon).", "RPBE single point on a slab in our DFT code, with a search for lower electronic states, 2 runs (80 to 85 atoms): 56 to 59 s each on 16 vCPUs (AMD EPYC).", "searches for saddles and their ends with a learned potential, and not DFT (85 atoms): 15 s on one shared H100.", "rev-vdW-DF2 force constants of an adsorbate by finite differences in our DFT code (85 atoms): 806 s on 16 vCPUs (AMD EPYC)."]}